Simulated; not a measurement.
{"series": "Core levels of the products of the adsorption of SiH2I2 on wurtzite ZnO(10-10)", "what_changes": "how the surface is ended", "about": "These values are gathered from the members' own records, and the series may have further members that aren't given here. A pair of members is compared in the methods that have both. The methods disagree on it if two put it in opposite orders, each by more than any stated margin, and it's otherwise too close to tell if one is within that margin. Signs are counted likewise. A percentage is null where the mean size is within the margin. Agreement between methods doesn't show that they're right.", "quantities": [{"quantity": "Si 2p3/2 binding energy from the clean face's vacuum level, in eV", "methods_and_checks": ["Plane-wave PAW DFT in VASP 6.6.1, as the difference of total energies with and without a core hole, corrected on a surface for the hole's periodic images. Each functional takes the same structure, which r²SCAN+rVV10 in our DFT code relaxed, mostly from a learned potential's proposal. Each element's binding energies are tied to one measured line, so the functionals' agreement on their size shows little, and it's their changes between members that test them. The runs have a frozen core, and on our test molecules r²SCAN's 2p shifts of Al, Si, P and S were on average 6 to 7% larger than all-electron PySCF's, by up to 0.6 eV, and some metals' were off by as large a share or more. A small shift whose initial- and final-state parts nearly cancel can be off by a larger one. A member with unlike atoms of an element gives the sort that its note names. Unless the quantity names an element, that atom can be of another element from one member to the next, as the one that binds comes first. Outside metals each face has its own zero, its vacuum level, so a change of binding energy between faces includes that of their potentials, and spectra wouldn't show it as it stands. Members can differ in their site and coverage, and their own records have the known errors."], "members": [{"member": "bare wurtzite ZnO(10-10)", "note": "2p3/2 of Si in H2ISi, bonded to 2 H and I, and to O of the surface; its sort is unchecked against measurements", "r²SCAN": 107.03, "HSE06": 107.13, "PBEsol": 106.88}, {"member": "fluorinated wurtzite ZnO(10-10), with 11.9 F per nm²", "note": "2p3/2 of Si in H2ISi, bonded to 2 H and I, and to F of the surface; its sort is unchecked against measurements", "r²SCAN": 108.39, "HSE06": 108.52, "PBEsol": 108.18}], "agreement": {"margin": 0.1, "all methods": {"on_each_member's_sign": {"agree": 2, "disagree": 0}, "on_each_pair's_order": {"agree": 1, "disagree": 0}}, "HSE06 against r²SCAN": {"on_each_member's_sign": {"agree": 2, "disagree": 0}, "on_each_pair's_order": {"agree": 1, "disagree": 0}, "mean_difference": 0.115, "mean_absolute_difference_as_percent_of_the_mean_size": 0.1, "mean_absolute_difference_in_changes_between_members_as_percent_of_their_mean_size": 2.2}, "PBEsol against r²SCAN": {"on_each_member's_sign": {"agree": 2, "disagree": 0}, "on_each_pair's_order": {"agree": 1, "disagree": 0}, "mean_difference": -0.18, "mean_absolute_difference_as_percent_of_the_mean_size": 0.2, "mean_absolute_difference_in_changes_between_members_as_percent_of_their_mean_size": 4.4}}}, {"quantity": "shift from free SiH2I2's Si bonded to 2 H and 2 I, in eV", "methods_and_checks": ["Plane-wave PAW DFT in VASP 6.6.1, as the difference of total energies with and without a core hole, corrected on a surface for the hole's periodic images. Each functional takes the same structure, which r²SCAN+rVV10 in our DFT code relaxed, mostly from a learned potential's proposal. Each element's binding energies are tied to one measured line, so the functionals' agreement on their size shows little, and it's their changes between members that test them. The runs have a frozen core, and on our test molecules r²SCAN's 2p shifts of Al, Si, P and S were on average 6 to 7% larger than all-electron PySCF's, by up to 0.6 eV, and some metals' were off by as large a share or more. A small shift whose initial- and final-state parts nearly cancel can be off by a larger one. A member with unlike atoms of an element gives the sort that its note names. Unless the quantity names an element, that atom can be of another element from one member to the next, as the one that binds comes first. Outside metals each face has its own zero, its vacuum level, so a change of binding energy between faces includes that of their potentials, and spectra wouldn't show it as it stands. Members can differ in their site and coverage, and their own records have the known errors."], "members": [{"member": "bare wurtzite ZnO(10-10)", "note": "2p3/2 of Si in H2ISi, bonded to 2 H and I, and to O of the surface; counted from free SiH2I2's Si bonded to 2 H and 2 I; its sort is unchecked against measurements", "r²SCAN": -1.0, "HSE06": -0.94, "PBEsol": -1.08}, {"member": "fluorinated wurtzite ZnO(10-10), with 11.9 F per nm²", "note": "2p3/2 of Si in H2ISi, bonded to 2 H and I, and to F of the surface; counted from free SiH2I2's Si bonded to 2 H and 2 I; its sort is unchecked against measurements", "r²SCAN": 0.37, "HSE06": 0.44, "PBEsol": 0.21}], "agreement": {"margin": 0.1, "all methods": {"on_each_member's_sign": {"agree": 2, "disagree": 0}, "on_each_pair's_order": {"agree": 1, "disagree": 0}}, "HSE06 against r²SCAN": {"on_each_member's_sign": {"agree": 2, "disagree": 0}, "on_each_pair's_order": {"agree": 1, "disagree": 0}, "mean_difference": 0.065, "mean_absolute_difference_as_percent_of_the_mean_size": 9.5, "mean_absolute_difference_in_changes_between_members_as_percent_of_their_mean_size": 0.7}, "PBEsol against r²SCAN": {"on_each_member's_sign": {"agree": 2, "disagree": 0}, "on_each_pair's_order": {"agree": 1, "disagree": 0}, "mean_difference": -0.12, "mean_absolute_difference_as_percent_of_the_mean_size": 17.5, "mean_absolute_difference_in_changes_between_members_as_percent_of_their_mean_size": 5.8}}}, {"quantity": "I 3d5/2 binding energy from the clean face's vacuum level, in eV", "methods_and_checks": ["Plane-wave PAW DFT in VASP 6.6.1, as the difference of total energies with and without a core hole, corrected on a surface for the hole's periodic images. Each functional takes the same structure, which r²SCAN+rVV10 in our DFT code relaxed, mostly from a learned potential's proposal. Each element's binding energies are tied to one measured line, so the functionals' agreement on their size shows little, and it's their changes between members that test them. The runs have a frozen core, and on our test molecules r²SCAN's 2p shifts of Al, Si, P and S were on average 6 to 7% larger than all-electron PySCF's, by up to 0.6 eV, and some metals' were off by as large a share or more. A small shift whose initial- and final-state parts nearly cancel can be off by a larger one. A member with unlike atoms of an element gives the sort that its note names. Unless the quantity names an element, that atom can be of another element from one member to the next, as the one that binds comes first. Outside metals each face has its own zero, its vacuum level, so a change of binding energy between faces includes that of their potentials, and spectra wouldn't show it as it stands. Members can differ in their site and coverage, and their own records have the known errors."], "members": [{"member": "bare wurtzite ZnO(10-10)", "note": "3d5/2 of I, bonded to 2 Zn of the surface; its sort is unchecked against measurements", "r²SCAN": 624.94, "HSE06": 624.95, "PBEsol": 624.99}, {"member": "fluorinated wurtzite ZnO(10-10), with 11.9 F per nm²", "note": "3d5/2 of I, bonded to 2 Zn of the surface; its sort is unchecked against measurements", "r²SCAN": 626.55, "HSE06": 626.64, "PBEsol": 626.51}], "agreement": {"margin": 0.1, "all methods": {"on_each_member's_sign": {"agree": 2, "disagree": 0}, "on_each_pair's_order": {"agree": 1, "disagree": 0}}, "HSE06 against r²SCAN": {"on_each_member's_sign": {"agree": 2, "disagree": 0}, "on_each_pair's_order": {"agree": 1, "disagree": 0}, "mean_difference": 0.05, "mean_absolute_difference_as_percent_of_the_mean_size": 0.0, "mean_absolute_difference_in_changes_between_members_as_percent_of_their_mean_size": 5.0}, "PBEsol against r²SCAN": {"on_each_member's_sign": {"agree": 2, "disagree": 0}, "on_each_pair's_order": {"agree": 1, "disagree": 0}, "mean_difference": 0.005, "mean_absolute_difference_as_percent_of_the_mean_size": 0.0, "mean_absolute_difference_in_changes_between_members_as_percent_of_their_mean_size": 5.6}}}, {"quantity": "shift from free SiH2I2's I bonded to Si, in eV", "methods_and_checks": ["Plane-wave PAW DFT in VASP 6.6.1, as the difference of total energies with and without a core hole, corrected on a surface for the hole's periodic images. Each functional takes the same structure, which r²SCAN+rVV10 in our DFT code relaxed, mostly from a learned potential's proposal. Each element's binding energies are tied to one measured line, so the functionals' agreement on their size shows little, and it's their changes between members that test them. The runs have a frozen core, and on our test molecules r²SCAN's 2p shifts of Al, Si, P and S were on average 6 to 7% larger than all-electron PySCF's, by up to 0.6 eV, and some metals' were off by as large a share or more. A small shift whose initial- and final-state parts nearly cancel can be off by a larger one. A member with unlike atoms of an element gives the sort that its note names. Unless the quantity names an element, that atom can be of another element from one member to the next, as the one that binds comes first. Outside metals each face has its own zero, its vacuum level, so a change of binding energy between faces includes that of their potentials, and spectra wouldn't show it as it stands. Members can differ in their site and coverage, and their own records have the known errors."], "members": [{"member": "bare wurtzite ZnO(10-10)", "note": "3d5/2 of I, bonded to 2 Zn of the surface; counted from free SiH2I2's I bonded to Si; its sort is unchecked against measurements", "r²SCAN": -1.7, "HSE06": -1.69, "PBEsol": -1.66}, {"member": "fluorinated wurtzite ZnO(10-10), with 11.9 F per nm²", "note": "3d5/2 of I, bonded to 2 Zn of the surface; counted from free SiH2I2's I bonded to Si; its sort is unchecked against measurements", "r²SCAN": -0.09, "HSE06": 0.0, "PBEsol": -0.14}], "agreement": {"margin": 0.1, "all methods": {"on_each_member's_sign": {"agree": 1, "disagree": 0, "too_close_to_tell": 1}, "on_each_pair's_order": {"agree": 1, "disagree": 0}}, "HSE06 against r²SCAN": {"on_each_member's_sign": {"agree": 1, "disagree": 0, "too_close_to_tell": 1}, "on_each_pair's_order": {"agree": 1, "disagree": 0}, "mean_difference": 0.05, "mean_absolute_difference_as_percent_of_the_mean_size": 5.6, "mean_absolute_difference_in_changes_between_members_as_percent_of_their_mean_size": 5.0}, "PBEsol against r²SCAN": {"on_each_member's_sign": {"agree": 1, "disagree": 0, "too_close_to_tell": 1}, "on_each_pair's_order": {"agree": 1, "disagree": 0}, "mean_difference": -0.005, "mean_absolute_difference_as_percent_of_the_mean_size": 5.0, "mean_absolute_difference_in_changes_between_members_as_percent_of_their_mean_size": 5.6}}}, {"quantity": "shift from the substrate's own line, of a surface atom that the species has changed, in eV", "methods_and_checks": ["Plane-wave PAW DFT in VASP 6.6.1, as the difference of total energies with and without a core hole, corrected on a surface for the hole's periodic images. Each functional takes the same structure, which r²SCAN+rVV10 in our DFT code relaxed, mostly from a learned potential's proposal. Each element's binding energies are tied to one measured line, so the functionals' agreement on their size shows little, and it's their changes between members that test them. The runs have a frozen core, and on our test molecules r²SCAN's 2p shifts of Al, Si, P and S were on average 6 to 7% larger than all-electron PySCF's, by up to 0.6 eV, and some metals' were off by as large a share or more. A small shift whose initial- and final-state parts nearly cancel can be off by a larger one. A member with unlike atoms of an element gives the sort that its note names. Unless the quantity names an element, that atom can be of another element from one member to the next, as the one that binds comes first. Outside metals each face has its own zero, its vacuum level, so a change of binding energy between faces includes that of their potentials, and spectra wouldn't show it as it stands. Members can differ in their site and coverage, and their own records have the known errors."], "members": [{"member": "bare wurtzite ZnO(10-10)", "note": "2p3/2 of surface Zn bonded to 3 O, and to I of the species; the mean of 1 at 0.32 and 2 at 0.75 in r²SCAN; its sort is unchecked against measurements", "r²SCAN": 0.61, "HSE06": 0.62, "PBEsol": 0.59}, {"member": "fluorinated wurtzite ZnO(10-10), with 11.9 F per nm²", "note": "2p3/2 of surface Zn bonded to 2 F and O, and to I of the species; its sort is unchecked against measurements", "r²SCAN": 0.75, "HSE06": 0.71, "PBEsol": 0.69}], "agreement": {"margin": 0.1, "all methods": {"on_each_member's_sign": {"agree": 2, "disagree": 0}, "on_each_pair's_order": {"agree": 0, "disagree": 0, "too_close_to_tell": 1}}, "HSE06 against r²SCAN": {"on_each_member's_sign": {"agree": 2, "disagree": 0}, "on_each_pair's_order": {"agree": 0, "disagree": 0, "too_close_to_tell": 1}, "mean_difference": -0.015, "mean_absolute_difference_as_percent_of_the_mean_size": 3.7, "mean_absolute_difference_in_changes_between_members_as_percent_of_their_mean_size": 35.7}, "PBEsol against r²SCAN": {"on_each_member's_sign": {"agree": 2, "disagree": 0}, "on_each_pair's_order": {"agree": 0, "disagree": 0, "too_close_to_tell": 1}, "mean_difference": -0.04, "mean_absolute_difference_as_percent_of_the_mean_size": 5.9, "mean_absolute_difference_in_changes_between_members_as_percent_of_their_mean_size": 28.6}}}]}